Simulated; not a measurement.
{"formula": "Ba2FeO4", "space_group": "Pnma", "property": "altermagnetism and spin splitting", "method": {"name": "r²SCAN+U (U = 2.5 eV on Fe)", "program": "dft", "known_error": "Its classing of a given order agreed with a second analysis for all 137 antiferromagnets in our tests, so it is as sure as the calculated order and structure."}, "notes": ["In the calculated order, spins are opposed in half of the Fe–Fe pairs at 4.81 Å and in all at 5.16 Å. The real crystal's pattern can be another.", "The remaining notes are on the crystal's structure and ground state.", "In our tests on oxides, the gap in r²SCAN with a U missed measured ones by 0.5 eV on average, and was about as often too wide as too narrow.", "r²SCAN+U can choose the wrong magnetic order, or give one to a crystal that really has none."], "caution": "The crystal's structure or ground state is in some doubt; see the notes after the results.", "structure": {"cell": {"a": 7.663, "b": 5.988, "c": 10.262}, "sites": [["Ba", "4c", 0.0034, 0.25, 0.197], ["Ba", "4c", 0.151, 0.25, 0.5789], ["Fe", "4c", 0.2196, 0.25, 0.9182], ["O", "4c", 0.3302, 0.25, 0.0737], ["O", "4c", 0.4912, 0.25, 0.6124], ["O", "8d", 0.2103, 0.0131, 0.3582]], "relaxed_in": "r²SCAN+U (U = 2.5 eV on Fe)", "starting_structure": "a guess, made by putting other elements into another crystal's structure, and relaxing or resizing it with learned potentials"}, "values": {"is_altermagnet": false, "largest_spin_moment_within_a_sphere_μB": 2.99, "best_other_order_less_best_altermagnet_meV_per_magnetic_atom": -11}, "ground_state": {"method": "r²SCAN+U", "program": "dft", "energy_above_hull_meV_per_atom": 39, "magnetic_order": "antiferromagnetic"}, "notes_on_the_results": {"notes": ["It isn't an altermagnet, since a translation takes one spin's atoms to the other's, which makes the two spins' bands the same at every k-point. Of the orders that were searched, the best altermagnet lies 11 meV per Fe higher. That compares the best order of each sort on the structure and k-points of the search's rougher runs, and so leaves out what each gains by relaxing.", "The remaining notes are on the crystal's structure and ground state.", "The crystal lies 39 meV per atom above another structure of this formula, one from our own calculations in space group Cmce.", "In rougher runs, whose k-points may differ, another magnetic order lies only 2.6 meV per Fe above the one that is given, and has a gap in r²SCAN+U that is about 0.3 eV narrower."]}}